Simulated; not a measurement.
{"formula": "Y2SiO4(CO3)", "space_group": "P-1", "property": "quasiparticle band gap", "method": {"name": "G₀W₀ from r²SCAN, without phonons or spin–orbit coupling, but for the values that name the coupling", "program": "dft", "known_error": "In our tests on 11 crystals to which it gave over 7 eV, G₀W₀ from r²SCAN missed the measured band gap by 0.45 eV on average and by up to 0.9, and was too wide in all five oxides and too narrow in three of four fluorides."}, "notes": ["Those differ slightly, which adds to the error of any difference between the runs, and can by itself fail a check.", "For the gap with spin–orbit coupling, each band edge is moved as the coupling moves it in r²SCAN.", "Excitons absorb light below this gap: by some tens of meV in a covalent semiconductor, by up to several tenths of an eV in an oxide, and by 1 to 4 eV where molecular ions or separate groups, such as NO₂⁻ or VO₄³⁻, hold them.", "The DFT code gives the quasiparticle levels, and our own scripts extrapolate them in plane waves and k-points and interpolate them onto a denser mesh of k-points.", "Coordinates of k are in the reciprocal axes of the conventional cell."], "values": {"band_gap_eV": 8.14, "gap_type": "direct, or nearly so", "valence_top_at": "Γ", "conduction_bottom_at": "Γ", "least_direct_gap_eV": 8.14, "numerical_error_eV": 0.11, "quasiparticle_weight_at_valence_top": 0.79, "quasiparticle_weight_at_conduction_bottom": 0.85, "gap_between_the_same_states_in_r²SCAN_eV": 5.71, "gap_between_the_same_states_with_bare_exchange_eV": 16.5, "band_gap_with_spin_orbit_eV": 8.14, "least_direct_gap_with_spin_orbit_eV": 8.14}, "structure": {"cell": {"a": 6.464, "b": 6.579, "c": 6.654, "alpha": 95.62, "beta": 116.35, "gamma": 92.57}, "sites": [["Y", "2i", 0.2437, 0.3317, 0.3113], ["Y", "2i", 0.2489, 0.0858, 0.7983], ["Si", "2i", 0.2365, 0.842, 0.2587], ["C", "2i", 0.3054, 0.5891, 0.7666], ["O", "2i", 0.0204, 0.2483, 0.9377], ["O", "2i", 0.1567, 0.7159, 0.75], ["O", "2i", 0.1679, 0.0161, 0.4114], ["O", "2i", 0.2348, 0.4031, 0.6653], ["O", "2i", 0.3727, 0.6679, 0.4072], ["O", "2i", 0.3862, 0.9667, 0.1591], ["O", "2i", 0.4774, 0.3538, 0.122]], "relaxed_in": "r²SCAN", "starting_structure": "a measured one from the Crystallography Open Database"}, "ground_state": {"method": "r²SCAN", "program": "dft", "energy_above_hull_meV_per_atom": 0, "band_gap_eV": 5.58, "magnetic_order": "none"}, "notes_on_the_results": {"notes": ["Other k-points, in another valley or along a flat band, lie so near an edge in energy that whether the gap is direct is too close to tell. Taken at face value, the valence band is 0.02 eV lower at a point near k = (0, 0.2, −0.33) than at Γ, and the conduction band is about as high at a point near k = (0.25, 0.2, −0.08) as at Γ.", "In r²SCAN the conduction-band bottom lies elsewhere, at the zone-boundary point k = (0, 0.5, −0.5). G₀W₀ puts the band there 0.10 eV above its own bottom.", "On 24 k-points, with the screening and the empty bands cut off at 100 eV, G₀W₀'s gap is an unconverged 7.59 eV. Extrapolating the mesh, from 12 and 24 points, changes that by 0.00 eV. Extrapolating the basis, by runs with harder PAW files and cutoffs of up to 260 eV on a coarser mesh, and by a remainder that is fitted to higher cutoffs in small cells, changes it by +0.56 eV. The numerical error is about ±0.11 eV, mostly from the basis.", "Leaving out phonons usually makes so wide a gap wider than the real one, but G₀W₀ itself can fall short here, and the two errors then partly cancel: against measured gaps with the phonons' narrowing removed, G₀W₀ from r²SCAN was 0.3 eV too narrow in MgO and 0.9 in LiF.", "Spin–orbit coupling changes r²SCAN's gap by under 0.02 eV."]}, "run_times": {"this_property": ["G₀W₀@r²SCAN quasiparticle energies with their ground state, 2 runs (22 atoms, 642 bands, 100 eV screening cutoff): 23 s (4 k-points) and 41 s (12 k-points) on 4 vCPUs.", "G₀W₀@r²SCAN quasiparticle energies with their ground state (22 atoms, 24 k-points, 642 bands, 100 eV screening cutoff): 38 s on 16 vCPUs (AMD EPYC).", "G₀W₀@r²SCAN quasiparticle energies with their ground state (22 atoms, 4 k-points, 686 bands, 105 eV screening cutoff): 4.4 min on 4 vCPUs (AMD EPYC).", "G₀W₀@r²SCAN quasiparticle energies with their ground state, 2 runs (22 atoms, 4 k-points): 2.2 min (1,281 bands, 165 eV screening cutoff) and 21 min (2,463 bands, 260 eV screening cutoff) on 16 vCPUs (AMD EPYC).", "r²SCAN single point with band energies (22 atoms, 48 k-points, bands at 15 k-points): 9 s on 16 vCPUs (AMD EPYC).", "r²SCAN single point with band energies (22 atoms, 48 k-points, bands at 2 k-points): 14 s on 4 vCPUs (AMD EPYC).", "r²SCAN+SOC single point with band energies (22 atoms, 48 k-points, with a search for the band edges over many further k-points): 27 s on 16 vCPUs (AMD EPYC).", "Together these used 6.8 vCPU-hours."]}}